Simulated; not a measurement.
{"formula": "Ti3RhGe2", "space_group": "Immm", "property": "orbital make-up of the electronic states", "method": {"name": "r²SCAN, with Löwdin's projections of the states", "program": "our DFT code", "known_error": "In our tests on 61 crystals, our DFT code and VASP agreed within 0.05 eV on a centre and 1 point on a share nine times in ten, but another choice of orbitals often changes a share by 10 to 60% of itself, and typically moves a centre by 0.1 eV, or by 0.3 for an early metal's d and 0.7 for a metal's p."}, "notes": ["Our DFT code projects the states on free atoms' orbitals, made orthogonal by Löwdin's method, and our own script averages over energy, so counts and shares are approximate.", "A shell's centre is the mean energy of the middle 80% of its filled states, over all its element's atoms, and its marks are the means around their 10% and 90% points. Its count includes its share of the bonds, so a formally empty shell has one too.", "Energies are from the Fermi level, and states are counted down to −12 eV, or −17 for Ti 3d, Ge 4s and Ge 4p. A shell may have gaps between its marks, so its centre is a mean and needn't be a level. Weight in a distant band can pull a mark far out, and the centre too.", "Densities of states are of both spins, and are converged to about 5%, except beside narrow peaks and in dips. Those at the Fermi level are averaged over about 0.1 eV, so beside a steep edge they take in its tail.", "The rest of the states lies in shells that aren't named, such as most elements' outer s, or in no orbital, as between the atoms. Most metals' empty p shells aren't projected on, so their neighbours' counts and shares take in part of that weight."], "structure": {"cell": {"a": 3.53, "b": 3.86, "c": 13.81}, "sites": [["Ti", "2a", 0, 0, 0], ["Ti", "4j", 0.5, 0, 0.1734], ["Rh", "2c", 0.5, 0.5, 0], ["Ge", "4j", 0.5, 0, 0.3618]], "relaxed_in": "r²SCAN", "starting_structure": "a calculated one from the Alexandria database"}, "values": {"filled_shells": {"Ti 3d": {"electrons_per_atom": 2.9, "centre_eV": -1.97, "lower_mark_eV": -5.1, "upper_mark_eV": -0.3}, "Rh 4d": {"electrons_per_atom": 8.3, "centre_eV": -3.55, "lower_mark_eV": -5.1, "upper_mark_eV": -1.6}, "Ge 4s": {"electrons_per_atom": 1.4, "centre_eV": -9.5, "lower_mark_eV": -10.5, "upper_mark_eV": -6.0}, "Ge 4p": {"electrons_per_atom": 3.2, "centre_eV": -3.49, "lower_mark_eV": -5.5, "upper_mark_eV": -1.4}}, "states_at_the_fermi_level_per_eV_per_atom": 0.78, "mean_states_per_eV_per_atom_in_ranges_from_the_fermi_level": {"−1.5 to 0 eV": 0.65, "−0.3 to 0 eV": 0.68, "0 to 0.3 eV": 0.93, "0 to 1.5 eV": 0.92}, "shares_at_the_fermi_level_percent": {"Ti 3d": 74, "Rh 4d": 11, "Ge 4p": 7, "Ge 4s": 1, "the rest": 6}, "states_at_the_fermi_level_per_eV_per_atom_of_its_element": {"Ti 3d": 1.17, "Rh 4d": 0.54, "Ge 4s": 0.015, "Ge 4p": 0.17}}, "ground_state": {"method": "r²SCAN", "program": "our DFT code", "energy_above_hull_meV_per_atom": 36, "magnetic_order": "none"}, "notes_on_the_results": {"notes": ["Within 1.5 eV of the Fermi level the density of states, per eV and atom and averaged over about 0.1 eV, is highest (1.34) at the upper end of that range. Within 1.5 eV of the Fermi level it is lowest (0.40) at −1.40 eV."]}, "run_times": {"this_property": ["Our DFT code, r²SCAN single point with density of states (6 atoms, 10×10×10 k-mesh, 19×19×19 k-mesh for the density of states): 29 s on 16 vCPUs (AMD EPYC)."]}}